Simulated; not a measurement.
{"formula": "Sc3RhPt2", "space_group": "Cmmm", "property": "Bader charges", "method": {"name": "r²SCAN, with Bader's analysis of the density", "program": "our DFT code", "known_error": "In our tests on over 100 crystals, our DFT code's and VASP's mean charges of an element differed by 0.01 e in the median, and by about 0.3 e at most, in perchlorates, where our DFT code's match a calculation with all the electrons."}, "notes": ["Sites are numbered by element in the order of the structure's list, and are given only where an element's atoms differ by 0.05 e or more.", "A Bader charge is not an oxidation state: in a salt it's usually smaller, and in an alloy it also counts how the atoms share the space.", "Our own script averages the atoms' charges, and gives any maximum of the density on a bond between two like atoms of a non-metal or metalloid to those atoms.", "Electrons between the atoms, as in an electride, count as an atom's unless the density has a maximum there.", "The values leave out spin–orbit coupling."], "structure": {"cell": {"a": 4.6, "b": 13.799, "c": 6.555}, "sites": [["Sc", "4k", 0, 0, 0.2487], ["Sc", "8n", 0, 0.3322, 0.2473], ["Rh", "4i", 0, 0.1679, 0], ["Pt", "2b", 0.5, 0, 0], ["Pt", "2c", 0.5, 0, 0.5], ["Pt", "4j", 0, 0.1655, 0.5]], "relaxed_in": "r²SCAN", "starting_structure": "a calculated one from the Alexandria database"}, "values": {"mean_charges_e": {"Sc": 1.65, "Rh": -1.48, "Pt": -1.73}, "charges_of_unlike_sites_e": {"Pt1": -1.85, "Pt2": -1.63, "Pt3": -1.73}, "mean_basin_volumes_Å3": {"Sc": 10.1, "Rh": 23.2, "Pt": 25.3}}, "ground_state": {"method": "r²SCAN", "program": "our DFT code", "energy_above_hull_meV_per_atom": 18, "magnetic_order": "none"}, "run_times": {"this_property": ["Our DFT code, r²SCAN single point with Bader charges (12 atoms, 432 k-points): 14 s on 16 vCPUs (AMD EPYC)."]}}